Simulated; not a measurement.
{"formula": "AuInS", "space_group": "P2_1/c", "property": "point defect", "of": {"defect": "Tm on In's site"}, "method": {"name": "DD-RSH-CAM supercell at one k-point, with the atoms held where r²SCAN left them after a search in PBEsol, and corrected for its size, with the 4f electrons of Tm held in the core, as many as Tm³⁺ has", "program": "VASP 6.6.1, with our DFT code for the band gap and the permittivities, and pydefect 0.10.1 for the correction", "known_error": "This sort of defect wasn't checked systematically, but donors' levels deeper than 0.1 eV were 0.4 eV from measured ones on average, and anion vacancies' 0.2 eV; any level at which the 4f shell of Tm gains or loses an electron is missing, and so is any charge that needs one."}, "notes": ["Charges from +2 to 0 were calculated, in a supercell of 48 atoms whose images lie 9.9 Å apart. There, at one mean-value k-point, away from Γ, VASP relaxed ten defect structures with PBEsol, and then, with r²SCAN, the best at each charge that the defect held. A relaxation stops, often at its first step in the second functional, once it is predicted to gain under 4 meV more in the first or 8 meV in the second, and that gain is counted. One that runs out of steps may have up to 50 meV left. The size correction (after Kumagai and Oba) uses a static permittivity of 12 to 25 by axis.", "Only the nearest neighbours are listed, so longer bonds may be left out.", "The remaining notes are on the crystal's structure and ground state.", "The gap in r²SCAN is typically 20 to 30% too narrow, by our tests."], "caution": "Some of these results are doubtful; see the notes after them.", "values": {"host_band_gap_eV": 1.31, "stable_charges": [0], "further_charges_may_be_stable": true, "transition_levels": []}, "structure": {"cell": {"a": 6.608, "b": 6.419, "c": 7.206, "beta": 114.58}, "sites": [["Au", "4e", 0.2342, 0.2417, 0.2561], ["In", "4e", 0.3674, 0.6139, 0.1963], ["S", "4e", 0.1397, 0.6263, 0.8017]], "relaxed_in": "r²SCAN", "starting_structure": "a calculated one from the Alexandria database"}, "ground_state": {"method": "r²SCAN", "program": "our DFT code", "energy_above_hull_meV_per_atom": 42, "magnetic_order": "none"}, "notes_on_the_results": {"notes": ["VASP then ran DD-RSH-CAM on one of the defect's structures and on the perfect cell, with the atoms held. Those are the states that were stable in r²SCAN or might become so, and the hybrid hasn't tested any other charge. The valence-band top is the perfect cell's highest level, moved by r²SCAN's step from its k-point to the true top, and the gap of 1.3 eV is DD-RSH-CAM's by our DFT code. These values leave out spin–orbit coupling, which hardly changes the ground state's gap. DD-RSH-CAM's share of exact exchange falls from 100% at short range to 8% at long range, which is the inverse of the crystal's electronic permittivity, and is half way between at 0.4 Å. Where a band edge is made of d levels whose shell isn't full, DD-RSH-CAM's gap can be far too wide: by 1 to 3 eV in the monoxides from MnO to NiO (Liu et al., 2020, J. Phys.: Condens. Matter 32, 015502). In our tests it is 0.7 eV too wide in TiO₂, whose shell is empty, and in LiCoO₂, whose cobalt has no moment, it is 6.5 eV where HSE06 gives 4.2.", "The defect is neutral at every Fermi level, with no level found in the gap. No positive state was found to be stable in the gap. No negative state was found to be stable in the gap.", "Counting from the valence-band top, the study from r²SCAN's energies, in HSE06's gap of 1.4 eV, has no level in the gap.", "At a charge of 0, it has 2 S at 2.57 to 2.60 Å and 2 Au at 2.73 Å, where In had 2 S at 2.56 to 2.61 Å and 2 Au at 2.64 Å.", "The 4f electrons of Tm are held in the core, so any band edge, level or trapping that they would bring is left out. No run was made at a negative charge, since the search stops where PBEsol shows no level of the defect's own for more electrons, so such a state isn't ruled out."]}, "run_times": {"this_property": ["Our DFT code, r²SCAN DFPT permittivity and Born charges with their ground state (12 atoms, 90 k-points, 7×7×7 k-mesh for the density and further k-points of its own for the field's response): 1.8 min on 16 vCPUs (AMD EPYC).", "Our DFT code, RPA@r²SCAN dielectric matrix at one q-point with its ground state (12 atoms, 4 k-points, 1,160 empty bands, 150 eV screening cutoff): 1.9 min on 16 vCPUs (Intel Xeon).", "Our DFT code, DD-RSH-CAM single point (12 atoms, 64 k-points): 2.3 min on 16 vCPUs (Intel Xeon).", "Our DFT code, DD-RSH-CAM's screened stand-in single point with band energies (12 atoms, 64 k-points, bands at 7 k-points): 4.5 min on 16 vCPUs (Intel Xeon).", "Our DFT code, r²SCAN single point (12 atoms, 36 k-points): 12 s on 4 vCPUs (Intel Xeon).", "Our DFT code, HSE06 single point with band energies (12 atoms, 64 k-points, bands at 7 k-points): 3.3 min on 16 vCPUs (AMD EPYC).", "Our DFT code, r²SCAN single point with band energies (12 atoms, 80 k-points, bands at 4 k-points): 20 s on 4 vCPUs (Intel Xeon).", "Our DFT code, r²SCAN DFPT Γ-point phonons, permittivity and Born charges with their ground state (12 atoms, 90 k-points, 7×7×7 k-mesh for the density and further k-points of its own for the field's response): 2.1 min on 16 vCPUs (AMD EPYC).", "pydefect, finite-size charge corrections, 5 runs: 1 to 2 s each on 4 vCPUs (AMD EPYC), summing to 8 s.", "Its runs, timed or not, include those on the perfect crystal, and the semilocal search for the defect's structures."]}}